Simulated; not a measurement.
{"formula": "KTl2Rh3F12", "space_group": "R-3m", "property": "orbital make-up of the electronic states", "method": {"name": "r²SCAN, with Löwdin's projections of the states", "program": "our DFT code", "known_error": "In our tests on 61 crystals, our DFT code and VASP agreed within 0.05 eV on a centre and 1 point on a share nine times in ten, but another choice of orbitals often changes a share by 10 to 60% of itself, and typically moves a centre by 0.1 eV, or by 0.3 for an early metal's d and 0.7 for a metal's p."}, "notes": ["Our DFT code projects the states on free atoms' orbitals, made orthogonal by Löwdin's method, and our own script averages over energy, so counts and shares are approximate.", "A shell's centre is the mean energy of the middle 80% of its filled states, over all its element's atoms, and its marks are the means around their 10% and 90% points. Its count includes its share of the bonds, so a formally empty shell has one too.", "What a shell has below the lowest energy that is counted, as in the 2s bands of N, O and F, is left out, so its count can be short.", "Energies are from the valence-band top, and states are counted down to −12 eV, or −17 for K 3p and Tl 6s. A shell may have gaps between its marks, so its centre is a mean and needn't be a level. Weight in a distant band can pull a mark far out, and the centre too.", "The shares of the highest filled and the lowest empty state are means over any states that are degenerate with them. Those within 0.3 eV can differ, since a flatter band nearby can outweigh that state.", "The rest of the states lies in shells that aren't named, such as most elements' outer s, or in no orbital, as between the atoms. Most metals' empty p shells aren't projected on, so their neighbours' counts and shares take in part of that weight.", "These states are calculated without spin–orbit coupling, which would split Tl 6p.", "The remaining notes are on the crystal's structure and ground state.", "In our tests on compounds of Rh, Ir, Pd, Pt or Au with oxygen or a halogen, the gap in r²SCAN was typically 30 to 50% narrower than HSE06's, which may itself be too wide."], "structure": {"cell": {"a": 7.364, "c": 18.226}, "sites": [["K", "3a", 0, 0, 0], ["Tl", "6c", 0, 0, 0.3716], ["Rh", "9d", 0.5, 0, 0.5], ["F", "18h", 0.1328, 0.8672, 0.1438], ["F", "18h", 0.1398, 0.8602, 0.7271]], "relaxed_in": "r²SCAN", "starting_structure": "a calculated one from the Alexandria database"}, "values": {"filled_shells": {"K 3p": {"electrons_per_atom": 6.0, "centre_eV": -11.49, "lower_mark_eV": -11.6, "upper_mark_eV": -11.4}, "Tl 6s": {"electrons_per_atom": 1.9, "centre_eV": -2.47, "lower_mark_eV": -5.7, "upper_mark_eV": -1.4}, "Tl 6p": {"electrons_per_atom": 0.4, "centre_eV": -3.64, "lower_mark_eV": -6.0, "upper_mark_eV": -0.8}, "Rh 4d": {"electrons_per_atom": 7.1, "centre_eV": -2.08, "lower_mark_eV": -6.5, "upper_mark_eV": -0.2}, "F 2p": {"electrons_per_atom": 5.6, "centre_eV": -4.44, "lower_mark_eV": -6.7, "upper_mark_eV": -2.1}}, "shares_within_0.3_eV_of_the_valence_band_top_percent": {"Rh 4d": 69, "F 2p": 27, "Tl 6s": 1, "Tl 6p": 1, "the rest": 1}, "shares_within_0.3_eV_of_the_conduction_band_bottom_percent": {"Rh 4d": 72, "F 2p": 20, "Tl 6p": 1, "the rest": 7}, "shares_of_the_highest_filled_state_percent": {"Rh 4d": 69, "F 2p": 28, "Tl 6s": 1, "the rest": 3}, "shares_of_the_lowest_empty_state_percent": {"Rh 4d": 73, "F 2p": 19, "Tl 6p": 1, "the rest": 7}}, "ground_state": {"method": "r²SCAN", "program": "our DFT code", "energy_above_hull_meV_per_atom": 3, "magnetic_order": "none"}, "notes_on_the_results": {"notes": ["The highest energy at which K 3p holds most of the states is −11.39 eV, and the next band begins 1.85 eV above that."]}, "run_times": {"this_property": ["Our DFT code, r²SCAN single point with density of states (18 atoms, 4×4×4 k-mesh, 9×9×9 k-mesh for the density of states): 27 s on 16 vCPUs (Intel Xeon)."]}}